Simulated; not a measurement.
{"formula": "Ba6Sb3P", "space_group": "P2_1/c", "property": "spin–orbit splittings at the band edges", "method": {"name": "r²SCAN with spin–orbit coupling", "program": "dft", "known_error": "In our tests on 11 semiconductors with no atom heavier than tellurium, r²SCAN's split-off energies were typically 5% under the measured ones (in Carrier and Wei, arXiv:cond-mat/0403409), while its gaps are usually too narrow, and its spin splittings have had only one test against measurement (Sakano et al., arXiv:1205.3005)."}, "notes": ["The bands, and so the gap, were made self-consistent with spin–orbit coupling, with no atom moved.", "The crystal has an inversion, which with time reversal keeps every level twofold, so no band's spins are split.", "Coordinates of k are in the reciprocal axes of the conventional cell.", "The remaining notes are on the crystal's structure and ground state.", "Without spin–orbit coupling, a narrow gap in r²SCAN+rVV10 of a compound of Sb, Te, Hg or Tl can be too wide as well as too narrow."], "caution": "Some of these results are doubtful; see the notes after them.", "structure": {"cell": {"a": 8.389, "b": 9.039, "c": 14.513, "beta": 125.22}, "sites": [["Ba", "4e", 0.1278, 0.1798, 0.433], ["Ba", "4e", 0.2537, 0.6968, 0.4284], ["Ba", "4e", 0.4038, 0.0724, 0.2597], ["Sb", "2a", 0, 0, 0], ["Sb", "4e", 0.2211, 0.0806, 0.7491], ["P", "2d", 0.5, 0, 0.5]], "relaxed_in": "r²SCAN+rVV10", "starting_structure": "a calculated one from the Alexandria database"}, "values": {"r²SCAN_gap_without_the_coupling_eV": 1.16, "r²SCAN_gap_with_the_coupling_eV": 1.09, "valence_top_at": "zone-boundary point k = (0.5, 0.5, −0.5)", "conduction_bottom_at": "Γ", "valence_spin_splitting_meV": 0, "valence_spin_splitting_coefficient_α_eV_Å": 0, "conduction_spin_splitting_meV": 0, "conduction_spin_splitting_coefficient_α_eV_Å": 0}, "ground_state": {"method": "r²SCAN+rVV10", "program": "dft", "energy_above_hull_meV_per_atom": 57, "magnetic_order": "none"}, "notes_on_the_results": {"notes": ["Without the coupling, the valence edge at Γ has three levels within 92 meV. With it, the second pair of levels there lies 43 meV lower than the first, and the third 155 meV lower. The closest fit to one threefold level has a split-off energy of 108 meV. That doesn't count as a value, since without the coupling another level lies only 54 meV beyond them, and may be among those pairs.", "Without the coupling, the conduction edge isn't a threefold level that lies clear of the other bands, so it gets no split-off energy."]}, "run_times": {"this_property": ["r²SCAN single point (20 atoms, 12 k-points): 17 s on 4 vCPUs (AMD EPYC).", "r²SCAN single point (20 atoms, 54 k-points): 16 s on 16 vCPUs (AMD EPYC).", "r²SCAN single point with band energies, 3 runs (20 atoms, 12 k-points): from 14 s (bands at 17 k-points) to 35 s (bands at 55 k-points) on 16 vCPUs (AMD EPYC), summing to 68 s.", "r²SCAN+SOC single point with band energies (20 atoms, 12 k-points, with a search for the band edges over many further k-points): 40 s on 16 vCPUs (AMD EPYC).", "Together these used 34 vCPU-minutes."]}}